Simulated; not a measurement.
{"formula": "Rb2HfSeS2", "space_group": "Cmcm", "property": "relaxed structure and formation energy", "method": {"name": "r²SCAN+rVV10", "program": "dft"}, "notes": ["A learned potential took the relaxation's first steps, and DFT finished it. No distortion of lower symmetry was looked for, except any that an order of spins or orbitals brings, so the crystal may be unstable against one.", "The values with spin–orbit coupling rest on a further run, with no atom moved. All the others leave it out.", "The hull is built from a list of measured and predicted phases of these elements, in the same method. Most of those were relaxed by a learned potential and then loosely by DFT, which in a few left the potential's cell as it was.", "In our tests the cohesive energies of 22 transition metals missed by 0.4 eV per atom on average, and a compound carries its elements' errors in proportion.", "The formation energy is relative to bcc Rb, hcp Hf, trigonal Se and orthorhombic S₈.", "The gap in r²SCAN+rVV10 is typically 20 to 30% too narrow, by our tests."], "structure": {"cell": {"a": 12.067, "b": 9.064, "c": 6.763}, "sites": [["Rb", "8g", 0.1593, 0.1705, 0.25], ["Hf", "4c", 0, 0.5795, 0.25], ["Se", "4c", 0, 0.8516, 0.25], ["S", "8e", 0.3595, 0, 0]], "relaxed_in": "r²SCAN+rVV10", "before_relaxation": {"source": "a guess, made by putting other elements into another crystal's structure, and relaxing or resizing it with learned potentials", "space_group": "C2/c", "cell": {"a": 12.218, "b": 9.089, "c": 6.804, "beta": 90.83}, "sites": [["Rb", "8f", 0.1614, 0.1705, 0.2436], ["Hf", "4e", 0, 0.5793, 0.25], ["Se", "4e", 0, 0.8509, 0.25], ["S", "8f", 0.1388, 0.4957, 0.499]]}}, "values": {"formation_energy_eV_per_atom": -1.703, "energy_above_hull_meV_per_atom": 0, "cohesive_energy_eV_per_atom": 4.57, "band_gap_eV": 2.07, "gap_is_direct": true, "least_direct_gap_eV": 2.07, "density_g_per_cm3": 4.42, "volume_Å3_per_atom": 30.82, "magnetic_order": "none", "formation_energy_with_spin_orbit_eV_per_atom": -1.702, "band_gap_with_spin_orbit_eV": 2.06, "least_direct_gap_with_spin_orbit_eV": 2.06, "dimensions_of_bonding": 3, "is_polar": false, "nearest_neighbours_Å": {"Hf–Se": 2.47, "Hf–S": 2.5, "Rb–S": 3.33}, "neighbours": {"Rb": "4 S (2 at 3.33 and 2 at 3.44 Å), 3 Se (1 at 3.47 and 2 at 3.90 Å) and 1 Rb at 3.84 Å [1 more Se at 4.43 Å]", "Hf": "1 Se at 2.47 Å and 4 S at 2.50 Å [HfSeS₄ square pyramid]", "Se": "1 Hf at 2.47 Å and 6 Rb (2 at 3.47 and 4 at 3.90 Å)", "S": "2 Hf at 2.50 Å (95° apart) and 4 Rb (2 at 3.33 and 2 at 3.44 Å)"}, "shortest_distances_of_other_pairs_Å": {"Hf–Hf": 3.68}, "lowest_mixture_of_other_formulas": [{"formula": "Rb2HfS3", "space_group": "Pnma", "share_of_atoms": 0.667, "formation_energy_eV_per_atom": -1.735, "structure_is_from": "Alexandria"}, {"formula": "Rb2HfSe3", "space_group": "Pnma", "share_of_atoms": 0.333, "formation_energy_eV_per_atom": -1.569, "structure_is_from": "Alexandria"}], "energy_above_that_mixture_meV_per_atom": -23}, "notes_on_the_results": {"notes": ["The crystal's relaxation began in space group C2/c with 12 atoms in the primitive cell, and ended within 0.03 Å of the higher symmetry of space group Cmcm.", "Through its 1 Se and 4 S, Hf shares edges with 2 Hf. That count leaves out Rb.", "No other structure of this formula was found to lie lower.", "No moments survive from a start with parallel spins.", "The band gap is direct, at the zone-boundary point k = (1, 0, 0). Here k is in the reciprocal axes of the conventional cell."], "on_the_method": {"known_error": "On compounds with a large volume per atom in our tests, it missed measured formation enthalpies by 0.06 eV per atom and volumes by 1.7% on average. Its competing phases and elements may have used any of our builds. Put on one zero, their energies agreed within 0.13 meV per atom in nine of ten, but about one magnetic run in fifty ended in another state."}}, "run_times": {"relaxation_and_ground_state": ["The learned potential PET-MAD, first guess at the structure, which DFT may not use (12 atoms): 15 s on 4 vCPUs (AMD EPYC).", "r²SCAN+rVV10 single point, 3 runs (12 atoms): from 9 s (3×3×3 k-mesh) to 40 s (30 k-points, spin-polarised) on 4 vCPUs (Intel Xeon), summing to 72 s.", "r²SCAN+rVV10 relaxation (12 atoms, 30 k-points, 7 steps): 8 s on 16 vCPUs (AMD EPYC).", "r²SCAN+rVV10 single point with band energies (12 atoms, 36 k-points, bands at 56 k-points): 7 s on 16 vCPUs (AMD EPYC).", "r²SCAN+rVV10 single point with band energies (12 atoms, 36 k-points, bands at 4 k-points): 13 s on 4 vCPUs (Intel Xeon).", "r²SCAN+rVV10+SOC single point with band energies (12 atoms, 3×3×3 k-mesh, bands at 10 k-points): 11 s on 16 vCPUs (Intel Xeon).", "Together these used 14 vCPU-minutes."]}}